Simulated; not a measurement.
{"formula": "Ba2Ru3O10", "space_group": "C2/m", "property": "relaxed structure and formation energy", "method": {"name": "r²SCAN", "program": "dft", "known_error": "On oxides and halides in our tests, it missed measured formation enthalpies by 0.07 eV per atom and volumes by 1% on average. Its competing phases and elements may have used any of our builds. Put on one zero, their energies agreed within 0.13 meV per atom in nine of ten, but about one magnetic run in fifty ended in another state."}, "notes": ["A learned potential took the relaxation's first steps, and DFT finished it. No distortion of lower symmetry was looked for, except any that an order of spins or orbitals brings, so the crystal may be unstable against one.", "The hull is built from a list of measured and predicted phases of these elements, in the same method. Most of those were relaxed by a learned potential and then loosely by DFT, which in a few left the potential's cell as it was.", "In our tests the cohesive energies of 22 transition metals missed by 0.4 eV per atom on average, and a compound carries its elements' errors in proportion.", "The states at the Fermi level are averaged over about 0.1 eV.", "A label such as Ba1 counts that element's sites, in the structure's order.", "The formation energy is relative to bcc Ba, hcp Ru and O₂ molecules.", "Our list of phases has no other structure of this formula, so none was compared.", "Without a U, r²SCAN can turn an insulating oxide or halide with moments into a metal.", "The calculation leaves out spin–orbit coupling, which is strong on Ru, and can change or remove the moments, and with them the order and any gap.", "r²SCAN can give a metal moments that are too large, or that the real one lacks, and can choose the wrong order."], "structure": {"cell": {"a": 18.344, "b": 5.856, "c": 7.826, "beta": 112.14}, "sites": [["Ba", "4i", 0.1117, 0, 0.7279], ["Ba", "4i", 0.2133, 0, 0.2988], ["Ru", "4g", 0, 0.2603, 0], ["Ru", "4i", 0.3189, 0, 0.9822], ["Ru", "4i", 0.4184, 0, 0.5259], ["O", "4e", 0.25, 0.25, 0], ["O", "4h", 0, 0.2951, 0.5], ["O", "4i", 0.0198, 0, 0.1616], ["O", "4i", 0.269, 0, 0.7324], ["O", "4i", 0.3633, 0, 0.2625], ["O", "4i", 0.4747, 0, 0.8042], ["O", "8j", 0.1082, 0.2657, 0.0191], ["O", "8j", 0.1367, 0.2599, 0.4566]], "relaxed_in": "r²SCAN", "before_relaxation": {"source": "a calculated one from the Alexandria database", "space_group": "C2/m", "cell": {"a": 18.577, "b": 5.938, "c": 7.891, "beta": 112.61}, "sites": [["Ba", "4i", 0.1107, 0, 0.7254], ["Ba", "4i", 0.2127, 0, 0.3023], ["Ru", "4g", 0, 0.2622, 0], ["Ru", "4i", 0.3191, 0, 0.9822], ["Ru", "4i", 0.4179, 0, 0.5216], ["O", "4e", 0.25, 0.25, 0], ["O", "4h", 0, 0.2928, 0.5], ["O", "4i", 0.0201, 0, 0.1605], ["O", "4i", 0.2691, 0, 0.732], ["O", "4i", 0.366, 0, 0.2582], ["O", "4i", 0.4727, 0, 0.8011], ["O", "8j", 0.1083, 0.2668, 0.018], ["O", "8j", 0.141, 0.261, 0.4635]]}}, "values": {"formation_energy_eV_per_atom": -1.701, "energy_above_hull_meV_per_atom": 24, "cohesive_energy_eV_per_atom": 5.13, "band_gap_eV": 0.0, "states_at_fermi_level_per_eV_per_atom": 0.32, "unenhanced_sommerfeld_coefficient_mJ_per_K2_per_mol_of_atoms": 0.76, "density_g_per_cm3": 6.29, "volume_Å3_per_atom": 12.98, "magnetic_order": "ferrimagnetic", "kind_of_order_is_decided_in_this_method": true, "net_moment_μB_per_formula_unit": 0.09, "dimensions_of_bonding": 3, "is_polar": false, "nearest_neighbours_Å": {"Ru–O": 1.77, "Ba–O": 2.67}, "neighbours": {"Ba1": "12 O at 2.76 to 3.01 Å [BaO₁₂ cuboctahedron]", "Ba2": "12 O at 2.67 to 3.15 Å [1 more O at 3.30 Å]", "Ru1 and Ru2": "6 O at 1.82 to 2.03 Å [RuO₆ octahedron, uneven bonds, angles 75 to 97°]", "Ru3": "6 O at 1.77 to 2.03 Å [RuO₆ octahedron, uneven bonds, angles 74 to 105°]", "O1": "2 Ru at 1.97 Å (180° apart) and 4 Ba (2 at 3.01 and 2 at 3.04 Å)", "O2": "2 Ru at 1.99 Å (106° apart) and 2 Ba at 2.76 Å", "O3": "2 Ru at 1.93 Å (105° apart) and 1 Ba at 2.85 Å", "O4": "1 Ru at 1.82 Å and 4 Ba (1 at 2.87, 2 at 2.97 and 1 at 3.15 Å)", "O5": "2 Ru at 1.92 and 2.03 Å (173° apart) and 3 Ba (1 at 2.87 and 2 at 2.96 Å)", "O6": "3 Ru (2 at 2.00 and 1 at 2.03 Å)", "O7": "2 Ru at 1.92 and 1.93 Å (135° apart) and 2 Ba at 2.78 Å", "O8": "1 Ru at 1.77 Å and 3 Ba (1 at 2.67, 1 at 2.79 and 1 at 3.04 Å)"}, "shortest_distances_of_other_pairs_Å": {"Ru–Ru": 2.81, "Ba–Ru": 3.46}, "lowest_mixture_of_other_formulas": [{"formula": "BaRu2O6", "space_group": "P-31m", "share_of_atoms": 0.75, "formation_energy_eV_per_atom": -1.666, "structure_is_by_analogy": true}, {"formula": "Ba3Ru2O9", "space_group": "R-3c", "share_of_atoms": 0.233, "formation_energy_eV_per_atom": -2.036, "structure_is_from": "Alexandria"}, {"formula": "O2", "space_group": "C2/m", "share_of_atoms": 0.017, "formation_energy_eV_per_atom": -0.028, "structure_is_from": "the Materials Project"}], "energy_above_that_mixture_meV_per_atom": 24}, "notes_on_the_results": {"notes": ["Through its 12 O, Ba1 shares faces with 4 Ba and 5 Ru, edges with 1 Ba and 2 Ru, and corners with 4 Ba and 2 Ru. Through its 12 O, Ba2 shares faces with 6 Ba and 4 Ru, and corners with 4 Ba and 5 Ru. Through its 6 O, Ru1 shares edges with 2 Ba and 2 Ru, and corners with 2 Ba and 4 Ru (Ru–O–Ru 134 to 135°). Through its 6 O, Ru2 shares faces with 6 Ba, and corners with 1 Ba and 5 Ru (Ru–O–Ru 135 to 180°). Through its 6 O, Ru3 shares faces with 3 Ba, an edge with 1 Ru, and corners with 4 Ba and 3 Ru (Ru–O–Ru 134 to 173°).", "The relaxed crystal is itself among the listed phases, one built by analogy with a form of Ba₂Os₃O₁₀.", "In its magnetic order, a distortion strains the crystal by up to 0.5% and shifts atoms by up to 0.08 Å, which is averaged out in the structure that is given. Before that averaging, half of Ru3 has 6 O at 1.77 to 2.03 Å and half has 6 O at 1.77 to 2.03 Å; Ru2 has 6 O at 1.82 to 2.04 Å."]}, "run_times": {"relaxation_and_ground_state": ["The learned potential PET-MAD, first guess at the structure, which DFT may not use (30 atoms): 21 s on 4 vCPUs (AMD EPYC).", "r²SCAN single point, 6 runs (spin-polarised): from 2.1 min (30 atoms, 24 k-points) to 6.0 min (30 atoms, 72 k-points, light settings) on 16 vCPUs (AMD EPYC), summing to 30 min.", "r²SCAN relaxation, 7 runs (spin-polarised): from 73 s (30 atoms, 120 k-points, 10 steps) to 6.4 min (60 atoms, 4×4×4 k-mesh, 11 steps) on 16 vCPUs (AMD EPYC), summing to 30 min.", "r²SCAN single point, 46 runs: from 11 s (30 atoms, 72 k-points, light settings) to 3.7 min (60 atoms, 5×5×5 k-mesh, spin-polarised) on 16 vCPUs (AMD EPYC), summing to 34 min.", "r²SCAN relaxation (60 atoms, 4×4×4 k-mesh, spin-polarised, 17 steps): 58 min on 16 vCPUs (AMD EPYC).", "r²SCAN single point with band energies, 2 runs (60 atoms, 5×5×5 k-mesh, spin-polarised): 5.2 min (bands at 53 k-points) and 7.3 min (bands at 202 k-points) on 16 vCPUs (AMD EPYC).", "Together these used 44 vCPU-hours."]}}